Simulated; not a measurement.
{"formula": "Ba4FeTi2O10", "space_group": "Cmce", "property": "effective masses", "method": {"name": "r²SCAN+U without spin–orbit coupling or phonons, as the bare bands' conductivity masses, averaged over each edge's carriers at 300 K", "program": "The DFT code and BoltzTraP2 26.3.1"}, "notes": ["A carrier's mass is the harmonic mean over directions.", "The distance to the next band is the least at one k-point, among the states within 0.1 eV of the edge.", "A density-of-states mass is that of one band with both spins which would hold as many carriers.", "The moments are held in their order, which a real crystal may have lost at 300 K. Another order, even of nearly the same energy, can halve or double a heavy mass.", "Values are capped at 50 mₑ. A heavier mass is only rough, and the interpolation's noise can make it far too light.", "These masses can depend strongly on the U, and with the same U two codes differed by a quarter in one of our tests. Real carriers in such a crystal may hop as small polarons, which are left out.", "Coordinates of k are in the reciprocal axes of the conventional cell.", "The remaining notes are on the crystal's structure and ground state.", "In our tests on oxides, the gap in r²SCAN with a U missed measured ones by 0.5 eV on average, and was about as often too wide as too narrow.", "r²SCAN+U can choose the wrong magnetic order, or give one to a crystal that really has none."], "caution": "Some of these results are doubtful; see the notes after them.", "structure": {"cell": {"a": 5.778, "b": 13.341, "c": 12.882}, "sites": [["Ba", "8f", 0, 0.034, 0.362], ["Ba", "8f", 0, 0.2379, 0.1013], ["Fe", "4a", 0, 0, 0], ["Ti", "8f", 0, 0.1318, 0.8476], ["O", "8e", 0.25, 0.3815, 0.25], ["O", "8f", 0, 0.036, 0.1402], ["O", "8f", 0, 0.2336, 0.3577], ["O", "16g", 0.221, 0.1026, 0.9651]], "relaxed_in": "r²SCAN+U (U = 2.5 eV on Fe and 1.4 eV on Ti)", "starting_structure": "a guess, made by putting other elements into another crystal's structure, and relaxing or resizing it with learned potentials"}, "values": {"electron_mass_mₑ": 3.5, "electron_masses_by_direction_mₑ": {"along c": 1.8, "along a": 5.3, "along b": 10}, "electron_density_of_states_mass_mₑ": 2.2, "effective_density_of_conduction_states_at_300_K_per_cm3": 8.3e+19, "conduction_bottom_at": "zone-boundary point k = (0, 1, 0)", "distance_to_the_next_conduction_band_of_its_spin_eV": 0.0, "distance_to_the_conduction_bottom_of_the_other_spin_eV": 0.29, "hole_mass_mₑ": 13, "hole_masses_by_direction_mₑ": {"along a": 6.2, "along c": 18, "along b": "over 50"}, "hole_density_of_states_mass_mₑ": 9.2, "effective_density_of_valence_states_at_300_K_per_cm3": 7e+20, "valence_top_at": "near k = (0.37, 0, 0)", "distance_to_the_next_valence_band_of_its_spin_eV": 0.0, "distance_to_the_valence_top_of_the_other_spin_eV": 0.46}, "ground_state": {"method": "r²SCAN+U", "program": "dft", "energy_above_hull_meV_per_atom": 8, "magnetic_order": "ferromagnetic", "kind_of_order_is_decided_in_this_method": false}, "notes_on_the_results": {"notes": ["Holes, whose edge lies at a point near k = (0.37, 0, 0): 6.24 mₑ along a, 17.5 along c and 140 along b, with a harmonic mean of 13.4. Their density-of-states mass, that of one band with both spins which would hold as many carriers as all their valleys do, is 9.18 mₑ. At the edge's own wavevector, the next band of its spin lies 0.06 eV lower. Among the states within 0.1 eV of the edge, that vertical distance falls to zero. The other spin's edge lies about 0.46 eV lower.", "The remaining notes are on the crystal's structure and ground state.", "The magnetic order is undecided, since the lowest states are too close to rank with confidence.", "The gap depends on the order: in r²SCAN+U and on the same k-points, another state, with opposed spins and no net moment, has a gap that is 0.11 eV wider."], "on_the_method": {"known_error": "We have no test on magnets or on bands as narrow as its electrons' and holes', whose masses depend strongly on the functional and the U, and whose real carriers often hop as small polarons."}}, "run_times": {"this_property": ["r²SCAN+U single point with band energies, 8 runs (34 atoms, 96 k-points, spin-polarised): from 31 s (bands at 1 k-point) to 2.3 min (bands at 160 k-points) on 16 vCPUs, summing to 14 min.", "BoltzTraP2, band interpolation and Boltzmann transport (34 atoms, 14 bands, 267 irreducible k-points): 5 s on 4 vCPUs (Intel Xeon).", "Together these used 3.6 vCPU-hours."]}}